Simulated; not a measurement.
{"material": "amorphous SiO₂/largely crystalline HfO₂ with an oxide layer of 50% Ba and 50% Te", "family": "dipole layers between amorphous silica and largely crystalline hafnia", "design": {"dopant": "Te", "codopant": "Ba", "share": 50}, "added_cations_1e14_per_cm2": {"Ba": 3.63, "Te": 3.63}, "method": "Learned potentials made this structure. NEP89 quenched the two films, and PET-MAD relaxed them, and then, with every mass set to 25 u, melted the middle of the stack at 5000 K, held it at 3200 K for 4.5 ps, cooled it to 1400 K in 9 ps and then to 100 K, and relaxed it. r²SCAN at 500 eV (PAW, Γ point, dipole correction) then relaxed it for up to 12 steps, towards 0.12 eV/Å. Atoms tagged 0 stayed where the potentials put them, and those tagged 2 moved as one body. The undoped stacks' and crystalline oxides' values were calculated beforehand in the DFT code, with the same PAW files. A threshold shift is the vacuum step of a blank, which is the same stack with a layer of HfO₂, less this stack's.", "check_against_measurements": "This method missed its check: for six elements, differences between mean shifts were 0.32 V off, where 0.25 was allowed and predicting no change gives 0.44. That supports a large change's direction, and not its size. The other quantities are unchecked. No measured shift was compared for Ba. No measured shift was compared for Te.", "limits": "There is no silicon channel, gate metal or fixed charge, and the layer was put at the interface by hand. The potentials have no explicit long-range electrostatics. PET-MAD's energies favour large dipoles more than r²SCAN's do, so it probably exaggerates differences between layers. The slab's free faces can set its gap. The melt's height is fixed by an assumed volume for each oxide, which the added thickness mostly repeats.", "note": "This is one small glass. Its step scatters from glass to glass by 0.6 to 1.2 V, depending on the layer, so only the mean of many is a prediction. A state's shares are as the DFT code divides it among the atoms, and another division would give other shares.", "zero_of_the_shifts": "The blank only adds HfO₂ to HfO₂, which should shift nothing, yet its vacuum step lies 0.26 ± 0.05 V from that of the stack with no layer, for an unknown cause. So the zero of these shifts is unsure by about that much, and those from the blank were mostly more negative than the measured ones.", "threshold_shift_of_all_cells_V": {"mean": -1.042, "standard_error": 0.08, "cells": 127, "mean_from_the_stack_with_no_layer": -0.766}, "r2SCAN": {"vacuum_step_hafnia_less_silica_eV": -0.54, "slab_gap_eV": 3.23, "highest_filled_state_shares": {"O": 0.78, "Si": 0.0, "Hf": 0.04, "Ba": 0.01, "Te": 0.18}, "lowest_empty_state_shares": {"O": 0.46, "Si": 0.0, "Hf": 0.04, "Ba": 0.07, "Te": 0.43}, "threshold_shift_V": -1.356, "largest_force_left_eV_per_angstrom": 0.114, "dopants": {"Ba": {"effective_coordination_number": 5.9, "oxygen_bond_angstrom": 2.728, "share_of_its_oxygens_on_Si": 0.43, "share_of_its_oxygens_on_Hf": 0.48}, "Te": {"effective_coordination_number": 3.62, "oxygen_bond_angstrom": 1.956, "share_of_its_oxygens_on_Si": 0.06, "share_of_its_oxygens_on_Hf": 0.75}}, "Si_O_Si_bridges": 46, "oxygens_on_one_Si": 4, "O_O_bonds": 0}, "structure_from_the_learned_potentials": {"cell_angstrom": [10.5, 10.5, 30.0], "elements": "O O O O Si Si O Si Si Si Si O O Si O O O O Si O O O Si O O O Si Si O Si Si Si Si O O O O Si O O O Si O Si O O O O Si O O O O O O Si Si O Si O O O O O Si O O O O Si O O Hf O O O O O O O O O O O O O O Hf O Hf O Hf O O Hf O O O O O Hf Hf O Hf O O O O O Hf O Hf Hf Hf O Hf O Hf O Hf O O O O O O Hf Hf Hf O Hf O O O Hf Hf Hf O O O O Hf Hf O Ba O O Te Ba Te Ba O Te O Ba O O O O O O O Te O", "tags": "11100110101111110100100100100100010101110111101110000011010011101010010111211112112221122211221212112121222222211222121212121112221211212112111211111111111111111111", "positions_angstrom": [[1.554, 3.617, 10.761], [1.028, 4.561, 13.193], [2.727, 6.414, 13.057], [1.158, 9.436, 7.325], [10.282, 9.322, 8.131], [6.745, 5.936, 12.447], [3.496, 0.508, 12.781], [3.871, 9.848, 6.639], [0.828, 3.316, 12.164], [7.702, 5.45, 6.591], [3.801, 0.241, 9.538], [4.113, 6.698, 10.794], [1.062, 6.128, 10.982], [9.154, 7.771, 13.347], [3.762, 8.619, 12.554], [9.784, 3.076, 12.06], [6.388, 6.367, 6.392], [0.881, 10.154, 12.097], [8.786, 3.986, 8.984], [4.925, 8.612, 6.469], [10.189, 4.688, 9.292], [4.45, 1.598, 8.961], [5.206, 7.167, 7.152], [9.163, 0.785, 10.967], [5.641, 7.363, 8.717], [8.546, 9.056, 5.551], [4.05, 7.064, 12.362], [4.771, 2.083, 7.448], [7.656, 3.997, 5.856], [1.153, 4.909, 9.886], [1.164, 9.407, 5.713], [3.706, 4.853, 8.048], [9.131, 0.048, 5.954], [4.893, 4.881, 9.167], [3.899, 6.18, 7.112], [8.085, 3.225, 10.237], [9.299, 10.493, 7.584], [8.568, 2.223, 11.435], [5.948, 10.018, 13.211], [8.096, 6.626, 12.967], [9.624, 7.906, 7.671], [10.0, 9.916, 11.222], [8.929, 8.324, 14.84], [7.195, 3.188, 13.759], [4.792, 10.082, 10.649], [0.422, 7.996, 5.305], [2.45, 0.687, 10.357], [6.673, 6.111, 10.824], [5.387, 6.261, 9.872], [3.931, 3.467, 7.216], [6.352, 2.299, 7.315], [4.395, 0.877, 6.404], [0.125, 0.099, 5.248], [2.744, 9.601, 5.455], [0.189, 7.09, 13.329], [2.122, 0.697, 11.947], [9.46, 7.758, 6.035], [9.173, 8.876, 12.146], [7.792, 2.586, 6.662], [8.871, 6.288, 5.815], [5.418, 6.637, 13.075], [7.515, 2.027, 12.618], [6.655, 4.398, 12.798], [8.246, 1.367, 5.672], [4.703, 9.962, 12.297], [8.867, 2.793, 7.873], [1.644, 2.059, 12.693], [2.251, 5.004, 8.746], [7.91, 5.144, 8.196], [1.209, 6.075, 12.599], [3.472, 9.816, 8.227], [10.398, 9.353, 9.749], [2.052, 2.48, 19.332], [1.762, 9.69, 17.27], [1.562, 9.486, 24.749], [3.467, 8.004, 19.058], [0.752, 0.72, 19.032], [2.377, 6.354, 16.365], [3.245, 6.006, 20.998], [6.805, 5.988, 24.752], [3.325, 4.095, 19.066], [4.858, 5.093, 15.828], [1.877, 7.736, 22.933], [9.62, 9.491, 24.7], [9.616, 5.996, 24.707], [0.868, 7.738, 19.138], [0.59, 2.497, 20.795], [5.657, 0.739, 24.321], [4.407, 4.246, 22.739], [8.249, 5.992, 23.23], [3.262, 0.758, 19.17], [4.72, 7.778, 20.597], [4.407, 0.739, 22.734], [7.132, 4.241, 22.936], [7.271, 5.961, 19.347], [7.131, 0.74, 22.936], [6.083, 0.645, 18.999], [4.363, 5.998, 24.697], [8.528, 6.032, 21.03], [0.596, 5.97, 20.87], [5.661, 4.24, 24.324], [4.672, 0.744, 20.591], [7.131, 7.74, 22.939], [4.671, 4.185, 20.54], [1.88, 0.739, 22.932], [9.659, 0.74, 22.746], [9.619, 2.49, 24.701], [6.806, 9.49, 24.752], [1.877, 4.242, 22.927], [2.995, 9.488, 23.216], [4.364, 9.491, 24.689], [9.944, 0.747, 20.653], [2.068, 9.492, 19.391], [0.414, 0.738, 24.327], [9.658, 4.242, 22.747], [5.656, 7.739, 24.325], [0.579, 9.514, 20.881], [0.415, 4.239, 24.328], [8.728, 7.771, 19.058], [0.412, 7.737, 24.331], [3.293, 9.502, 21.107], [1.561, 5.985, 24.75], [8.528, 9.432, 21.074], [1.562, 2.492, 24.743], [7.535, 2.531, 17.274], [3.297, 2.498, 21.084], [7.346, 2.372, 19.277], [2.997, 5.99, 23.219], [8.247, 9.49, 23.228], [4.364, 2.491, 24.688], [9.901, 4.199, 20.65], [6.805, 2.49, 24.748], [5.822, 2.519, 20.684], [5.812, 9.503, 20.884], [8.249, 2.49, 23.227], [9.977, 7.784, 20.676], [2.996, 2.491, 23.214], [5.781, 5.908, 20.762], [8.558, 2.484, 21.072], [9.659, 7.737, 22.746], [6.048, 4.312, 18.724], [5.892, 3.492, 16.629], [7.26, 9.518, 19.413], [4.406, 7.738, 22.736], [3.02, 2.961, 14.984], [5.962, 2.67, 14.682], [7.923, 6.267, 17.121], [1.948, 5.965, 19.392], [2.078, 8.641, 14.846], [4.19, 6.622, 16.815], [5.928, 10.498, 15.703], [8.565, 4.225, 19.154], [0.66, 0.684, 16.808], [1.487, 0.718, 15.114], [9.659, 4.077, 16.68], [4.475, 8.13, 15.728], [8.59, 0.7, 19.186], [7.662, 9.23, 17.211], [4.548, 2.225, 16.832], [8.4, 3.655, 14.672], [0.756, 4.308, 19.03], [1.482, 2.388, 17.223], [8.926, 7.874, 16.967], [6.206, 7.732, 19.115]]}, "structure_after_r2SCAN": {"cell_angstrom": [10.5, 10.5, 30.0], "elements": "O O O O Si Si O Si Si Si Si O O Si O O O O Si O O O Si O O O Si Si O Si Si Si Si O O O O Si O O O Si O Si O O O O Si O O O O O O Si Si O Si O O O O O Si O O O O Si O O Hf O O O O O O O O O O O O O O Hf O Hf O Hf O O Hf O O O O O Hf Hf O Hf O O O O O Hf O Hf Hf Hf O Hf O Hf O Hf O O O O O O Hf Hf Hf O Hf O O O Hf Hf Hf O O O O Hf Hf O Ba O O Te Ba Te Ba O Te O Ba O O O O O O O Te O", "tags": "11100110101111110100100100100100010101110111101110000011010011101010010111211112112221122211221212112121222222211222121212121112221211212112111211111111111111111111", "positions_angstrom": [[1.523, 3.57, 10.731], [1.1, 4.53, 13.18], [2.82, 6.368, 13.046], [1.158, 9.436, 7.325], [10.282, 9.322, 8.131], [6.821, 5.902, 12.414], [3.516, 0.481, 12.77], [3.871, 9.848, 6.639], [0.844, 3.286, 12.164], [7.702, 5.45, 6.591], [3.809, 0.237, 9.538], [4.173, 6.671, 10.802], [1.119, 6.095, 10.99], [9.222, 7.709, 13.331], [3.816, 8.601, 12.538], [9.796, 3.067, 12.097], [6.388, 6.367, 6.392], [0.913, 10.112, 12.092], [8.786, 3.986, 8.984], [4.925, 8.612, 6.469], [10.187, 4.702, 9.279], [4.45, 1.598, 8.961], [5.206, 7.167, 7.152], [9.206, 0.77, 10.991], [5.641, 7.363, 8.717], [8.546, 9.056, 5.551], [4.133, 7.049, 12.365], [4.771, 2.083, 7.448], [7.656, 3.997, 5.856], [1.153, 4.89, 9.884], [1.164, 9.407, 5.713], [3.706, 4.853, 8.048], [9.131, 0.048, 5.954], [4.912, 4.874, 9.144], [3.899, 6.18, 7.112], [8.123, 3.214, 10.245], [9.299, 10.493, 7.584], [8.594, 2.207, 11.448], [5.994, 10.035, 13.175], [8.218, 6.53, 12.891], [9.624, 7.906, 7.671], [10.024, 9.887, 11.23], [8.946, 8.233, 14.82], [7.203, 3.172, 13.753], [4.808, 10.078, 10.634], [0.422, 7.996, 5.305], [2.462, 0.674, 10.356], [6.726, 6.061, 10.787], [5.426, 6.24, 9.862], [3.931, 3.467, 7.216], [6.352, 2.299, 7.315], [4.395, 0.877, 6.404], [0.125, 0.099, 5.248], [2.744, 9.601, 5.455], [0.278, 7.072, 13.322], [2.139, 0.666, 11.946], [9.46, 7.758, 6.035], [9.214, 8.829, 12.143], [7.792, 2.586, 6.662], [8.871, 6.288, 5.815], [5.53, 6.67, 13.047], [7.523, 2.014, 12.61], [6.655, 4.374, 12.786], [8.246, 1.367, 5.672], [4.736, 9.955, 12.284], [8.867, 2.793, 7.873], [1.654, 2.026, 12.684], [2.251, 5.004, 8.746], [7.91, 5.144, 8.196], [1.296, 6.047, 12.604], [3.472, 9.816, 8.227], [10.406, 9.345, 9.745], [2.178, 2.426, 19.318], [1.852, 9.648, 17.258], [1.71, 9.436, 24.741], [3.625, 8.008, 19.032], [0.87, 0.677, 19.009], [2.493, 6.321, 16.257], [3.369, 5.964, 20.962], [6.952, 5.938, 24.743], [3.447, 4.026, 19.06], [4.937, 5.038, 15.805], [2.024, 7.686, 22.924], [9.768, 9.441, 24.691], [9.764, 5.945, 24.698], [1.012, 7.67, 19.145], [0.718, 2.451, 20.786], [5.805, 0.688, 24.312], [4.555, 4.196, 22.731], [8.397, 5.942, 23.222], [3.384, 0.712, 19.169], [4.85, 7.736, 20.579], [4.554, 0.689, 22.726], [7.28, 4.19, 22.928], [7.388, 5.899, 19.344], [7.279, 0.69, 22.927], [6.206, 0.589, 18.996], [4.51, 5.948, 24.689], [8.667, 5.982, 21.011], [0.742, 5.912, 20.874], [5.808, 4.19, 24.315], [4.8, 0.691, 20.585], [7.278, 7.69, 22.93], [4.792, 4.132, 20.529], [2.028, 0.688, 22.924], [9.807, 0.69, 22.737], [9.766, 2.44, 24.692], [6.953, 9.44, 24.744], [2.025, 4.192, 22.918], [3.142, 9.438, 23.208], [4.511, 9.441, 24.681], [10.077, 0.698, 20.643], [2.201, 9.446, 19.375], [0.562, 0.688, 24.318], [9.806, 4.192, 22.738], [5.804, 7.689, 24.316], [0.718, 9.468, 20.87], [0.563, 4.189, 24.319], [8.873, 7.721, 19.035], [0.56, 7.687, 24.322], [3.431, 9.456, 21.095], [1.709, 5.935, 24.742], [8.672, 9.376, 21.057], [1.709, 2.442, 24.735], [7.616, 2.473, 17.261], [3.428, 2.445, 21.074], [7.468, 2.305, 19.271], [3.145, 5.94, 23.21], [8.395, 9.44, 23.22], [4.512, 2.441, 24.68], [10.02, 4.148, 20.641], [6.953, 2.44, 24.739], [5.954, 2.474, 20.672], [5.954, 9.457, 20.88], [8.397, 2.44, 23.218], [10.113, 7.736, 20.673], [3.144, 2.441, 23.206], [5.914, 5.846, 20.758], [8.689, 2.435, 21.055], [9.807, 7.687, 22.738], [6.152, 4.272, 18.706], [5.958, 3.443, 16.657], [7.392, 9.466, 19.41], [4.554, 7.688, 22.728], [3.128, 2.895, 14.955], [5.991, 2.634, 14.683], [8.034, 6.215, 17.109], [2.064, 5.905, 19.379], [2.166, 8.609, 14.846], [4.272, 6.574, 16.765], [6.064, 10.453, 15.697], [8.686, 4.165, 19.135], [0.76, 0.644, 16.806], [1.593, 0.679, 15.121], [9.726, 4.002, 16.658], [4.586, 8.071, 15.685], [8.721, 0.649, 19.17], [7.785, 9.168, 17.209], [4.623, 2.171, 16.849], [8.412, 3.646, 14.654], [0.877, 4.274, 19.026], [1.569, 2.346, 17.209], [9.034, 7.809, 16.961], [6.345, 7.676, 19.124]]}, "run_times": ["melt and quench of 2 cells with the learned potential PET-MAD, 64 runs (164 atoms): 2,436 to 5,922 s each on 4 vCPUs (AMD EPYC, Intel Xeon).", "r²SCAN relaxation, 127 runs (164 atoms): 134 to 1,048 s each on 16 vCPUs (AMD EPYC, Intel Xeon).", "HSE06 single point, 4 runs (164 atoms): 400 to 877 s each on 16 vCPUs (AMD EPYC, Intel Xeon)."]}